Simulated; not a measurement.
{"formula": "Fe3Ni", "space_group": "Fm-3m", "property": "magnetic ground state among collinear orders", "method": {"name": "r²SCAN", "program": "dft", "known_error": "On metals of V to Ni other than oxides and halides in our tests, it told rightly whether a magnet has a net moment or is an antiferromagnet in 82 of 96, made strong magnets' net moments 14% too large on average, and gave moments to 13 of 22 that have no magnetic order. Its competing phases and elements may have used one too. Put on one zero, their energies agreed within 0.13 meV per atom in nine of ten, but about one magnetic run in fifty ended in another state."}, "notes": ["The moments are spins alone, and a site's is that within a sphere whose radius is about 0.4 of its atom's shortest bond.", "A label such as Fe1 counts that element's sites, in the structure's order.", "Moments that are too large can reverse the polarisation's sign, as they do in iron.", "r²SCAN puts the magnetic metals Cr, Fe and Co too low in energy beside many of their compounds, so one that has been made can seem unstable, most of all where that element is among its competing phases.", "In our tests r²SCAN made most magnetic metals' net moments too large, a few by over half. A weak moment can be several times too large, and even a large one may not be real."], "caution": "Some of these results are doubtful; see the notes after them.", "structure": {"cell": {"a": 5.704}, "sites": [["Fe", "4a", 0, 0, 0], ["Fe", "8c", 0.25, 0.25, 0.25], ["Ni", "4b", 0.5, 0.5, 0.5]], "relaxed_in": "r²SCAN", "starting_structure": "a calculated one from the Open Quantum Materials Database"}, "values": {"magnetic_order": "ferromagnetic", "kind_of_order_is_decided_in_this_method": true, "net_moment_μB_per_formula_unit": 9.39, "magnetisation_T": 2.36, "site_moments_μB": {"Fe1": 2.61, "Fe2": 3.05, "Ni": 1.06}, "spin_polarisation_at_fermi_level_percent": -60, "list_of_orders": [{"order": "parallel spins", "energy_meV_per_magnetic_atom": 0}, {"order": "spins opposed in 1/4 of the Fe1–Fe2 pairs at 2.47 Å and 1/3 of the Fe2–Fe2 pairs at 2.85 Å", "energy_meV_per_magnetic_atom": 165}, {"order": "spins opposed in 1/4 of the Fe1–Fe2 pairs at 2.47 Å and half of the Fe2–Fe2 pairs at 2.85 Å", "energy_meV_per_magnetic_atom": 212}, {"order": "spins opposed in all of the Fe1–Fe2 pairs at 2.47 Å and none of the Fe2–Fe2 pairs at 2.85 Å", "energy_meV_per_magnetic_atom": 397}]}, "ground_state": {"method": "r²SCAN", "program": "dft", "energy_above_hull_meV_per_atom": 27}, "notes_on_the_results": {"notes": ["By their coarse meshes of k-points, the list's energies can be several meV off.", "The polarisation is averaged over about 0.1 eV, and is negative since it favours the minority spin.", "This is the lowest state found from 11 collinear starts. The list's distances and energies, per Fe or Ni atom, are from rougher runs with fewer k-points, on the structure relaxed from parallel spins. With the two compared states relaxed and with the full k-points, the best other state of short period (spins opposed in 1/4 of the Fe1–Fe2 pairs at 2.47 Å and half of Fe2–Fe2 at 2.85 Å) lies 200 meV per Fe or Ni atom higher. An order that turns over less often, as with two layers up and two down, or unevenly, as with one spin in four, lies closer to parallel spins, at +151 meV per Fe or Ni atom with the full k-points, but isn't counted as the best other state. The list leaves out further states, from +218 up."]}}